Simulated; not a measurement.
{"step": "Ni(CH2CHCH2)(Cp)* + H* → Ni(CH2CHCH2)* + CpH*", "abbreviations": {"CpH": "cyclopentadiene, C5H6", "Cp": "cyclopentadienyl, C5H5"}, "face": "NiSi(111)", "about": "Part of a network of reactions for the thermal atomic layer deposition of NiSi on itself. The slab was cut from the crystal at rev-vdW-DF2's lattice (a = 5.156, b = 3.364, c = 5.600 Å), and is 8.2 Å thick, with its lowest 57% of atoms held and Ni and Si outermost. In rev-vdW-DF2 it had the lowest surface energy, by only 1 to 3%, of 39 endings of 9 low-index faces that aren't polar, each in its smallest cell, at chemical potentials midway between those of the film's equilibria with its two neighbouring solids. In rev-vdW-DF2's tests of this slab with Cl, CO and an adatom, a finer k-mesh than the energies' moved an energy of adsorption by up to 0.01 eV (0.8%), a wider cell (where the site was the same) by 0.009 eV (0.7%), and more held layers by 0.03 eV (2.3%), where the percentages are of those energies' mean size.", "method": "Plane-wave PAW DFT in our DFT code. rev-vdW-DF2 made the structures and vibrations, from starts that learned potentials proposed, and r²SCAN+rVV10, optB88-vdW and RPBE are single points on those structures. optB88-vdW is close kin to rev-vdW-DF2, so their agreement shows little, and RPBE has no dispersion, so it binds large fragments too weakly. A star marks what is adsorbed. Each fragment is alone in its cell on a clean face, where a film that grows is crowded and rough. Energies are electronic, with no zero-point energy unless they say so. The slab is Ni42Si48, with its lowest 51 atoms held, in a cell of 1.16 nm² by 27.5 Å, with a dipole correction. Its k-mesh is 2×2 shifted for structures and 3×3 shifted for energies, which are extrapolated from a Gaussian smearing of 0.2 eV. Each energy had a search for lower electronic states. rev-vdW-DF2's also tested for a magnet, and the other methods have spin only where it found one. Wavenumbers are with the slab held still, so by the reduced mass the stretch of a bond to one of its atoms is too low, by up to about half where that atom is much the lighter. Reactants and products are each at their lowest found, and apart, from runs that aren't among those timed here. For a metal complex that any cycle doses, a whole silane, H2, O2, O3 and N2O, that is only among the forms in which it lands from the gas. Atoms count as bonded within 1.22 times the sum of their covalent radii plus 0.1 Å, and hollows of different stacking aren't told apart.", "search": "The learned potential PET-MAD began 64 scans, and refined the lowest. Another learned potential climbed from 32 copies of the lowest tops. A second search began from a low pose of Ni(CH2CHCH2)(Cp)* that DFT had relaxed. DFT tried 3 of the lowest paths, and a lower one may exist. Moves between sites and conformers are taken to be faster than the step. One calculator jumped between all these structures, which is the likely cause of any warning on its trajectory's energy.", "known_errors": ["Against 15 barriers of small molecules on Ru, Rh, Ir and NiAl, derived from measurements (three are those of functionals that match molecular beams, one of them RPBE), the mean absolute error was 0.41 eV (46% of the mean size) in rev-vdW-DF2, 0.50 (55%) in r²SCAN+rVV10, 0.35 (39%) in optB88-vdW and 0.16 (18%) in RPBE. On average rev-vdW-DF2 put the 7 from the gas 0.56 eV (77%) too low, the 5 splittings on the surface 0.29 eV (31%) too low and the 3 recombinations 0.28 eV (22%) too high. In rev-vdW-DF2, 29 differences between them of over 0.2 eV (0.87 on average) were 58% off, and 86% had the right sign. So rev-vdW-DF2 missed our pass mark (0.2 eV and 25%, with differences under 50% off and 85% right in sign). RPBE met it. Trends between faces are barely tested. No measured case had a halogen, a precursor or a large ligand, or was on Mo or a silicide.", "In all 26 whole reactions that were checked against tabulated enthalpies (of metal halides, carbonyls and RuO₄), all four methods put the way from the gaseous precursor to the film too far uphill, by a mean 1.6 to 1.9 eV a molecule (47% to 57% of the mean size). Their spread doesn't show this error, and how it's shared among the steps is unknown.", "A random 162 steps were searched again on PET-MAD alone, about three times as hard and from another seed. In rev-vdW-DF2 its top was over 0.1 eV lower (about 14% of a typical barrier) in 24, and that much higher in 11. Only 10 of the lower ones were converged saddles that lead to the products, and those were at most 0.5 eV lower.", "As a test of the program alone, VASP made r²SCAN+rVV10 single points on the same structures for 1099 steps of smaller fragments without spin. Its barriers differed from our DFT code's by a mean 0.004 eV (0.6% of their mean size), and by at most 0.03."], "outcome": "On the lowest proposed path DFT couldn't converge this step's saddle, so the barrier is only an estimate, which may be too high or too low. The top is no stationary point: DFT relaxed it with its reacting coordinates held where PET-MAD's path was highest, and with springs on any other bond within the adsorbate that was about to part. ", "reaction_energy_eV": {"rev-vdW-DF2": -1.98, "r²SCAN+rVV10": -2.12, "optB88-vdW": -1.82, "RPBE": -1.64, "range": "0.48 eV, 25% of their mean size (0.30 eV without RPBE)", "signs": "agree"}, "in_rev-vdW-DF2": {"apart": {"Ni(CH2CHCH2)(Cp)*": "Ni to 1 Si; C to 1 Si", "H*": "H to 1 Si", "Ni(CH2CHCH2)*": "Ni to 1 Ni and 3 Si; C to 1 Si", "CpH*": "C to 1 Si (×3); C to 1 Ni"}, "at_the_top": {"bonds_to_the_slab_Å": {"Ni1–Ni(s)": [2.67], "C2–Si(s)": [1.92], "H20–Ni(s)": [1.58], "H20–Si(s)": [1.76]}, "own_bonds_Å": {"Ni1–C5": 2.07, "C2–C5": 1.5, "Ni1–C7": 2.01, "C5–C7": 1.4, "Ni1–C10": 2.15, "Ni1–C12": 2.16, "C10–C12": 1.43, "Ni1–C14": 2.26, "C12–C14": 1.43, "Ni1–C16": 2.21, "C14–C16": 1.4, "Ni1–C18": 2.13, "C10–C18": 1.41, "C16–C18": 1.45}, "bader_charge_e": -0.97, "bader_charges_e": {"Ni1": 0.45, "C2": -0.62, "C5": -0.1, "C7": -0.11, "C10": -0.1, "C12": -0.14, "C14": -0.09, "C16": -0.09, "C18": -0.09}, "work_function_eV": {"clean": 4.92, "with_it": 4.08}, "d_band_centre_of_the_bonded_atoms_when_clean_eV": -1.96, "moment_of_the_cell_μB": 0.14, "largest_move_of_a_slab_atom_Å": 0.21, "wavenumbers_cm-1": "39 43 64 73 88 119 156 183 198 234 254 295 328 364 396 443 539 557 581 682 735 738 749 784 801 815 816 851 874 883 913 931 970 989 1005 1032 1035 1088 1115 1152 1230 1262 1314 1334 1361 1387 1391 1432 1455 1487 2888 2964 2979 3018 3033 3102 3123 3132 3139 3149"}}, "run_times": ["a search for a fragment's poses with the learned potential PET-MAD (109 atoms): 1,691 s on 16 vCPUs (AMD EPYC).", "a search for a step's saddles with the learned potential PET-MAD, 2 runs (110 atoms): 5,824 to 5,987 s each on 16 vCPUs (AMD EPYC).", "rev-vdW-DF2 search for a saddle and its ends in our DFT code, with the learned potential PET-MAD choosing the steps, 2 runs (110 atoms): 5,154 to 11,601 s each on 16 vCPUs (AMD EPYC).", "rev-vdW-DF2 relaxation of a slab in our DFT code (90 atoms): 40 s on 16 vCPUs (AMD EPYC).", "rev-vdW-DF2 single point on a slab in our DFT code, with a search for lower electronic states, 2 runs (90 atoms): 25 to 306 s each on 16 vCPUs (AMD EPYC).", "r²SCAN+rVV10 single point on a slab in our DFT code, with a search for lower electronic states (90 atoms): 171 s on 16 vCPUs (AMD EPYC).", "optB88-vdW single point on a slab in our DFT code, with a search for lower electronic states (90 atoms): 38 s on 16 vCPUs (AMD EPYC).", "RPBE single point on a slab in our DFT code, with a search for lower electronic states (90 atoms): 40 s on 16 vCPUs (AMD EPYC).", "searches for saddles and their ends with a learned potential, and not DFT (110 atoms): 32 s on one shared H100.", "rev-vdW-DF2 relaxation of a held top in our DFT code, with the learned potential PET-MAD choosing the steps (110 atoms): 130 s on 16 vCPUs (AMD EPYC).", "rev-vdW-DF2 single point on a slab in our DFT code, with a search for lower electronic states (110 atoms): 281 s on 32 vCPUs (AMD EPYC).", "r²SCAN+rVV10 single point on a slab in our DFT code, with a search for lower electronic states (110 atoms): 296 s on 32 vCPUs (AMD EPYC).", "optB88-vdW single point on a slab in our DFT code, with a search for lower electronic states (110 atoms): 274 s on 32 vCPUs (AMD EPYC).", "RPBE single point on a slab in our DFT code, with a search for lower electronic states (110 atoms): 196 s on 32 vCPUs (AMD EPYC).", "rev-vdW-DF2 force constants of an adsorbate by finite differences in our DFT code, 4 runs (110 atoms): 1,291 to 1,928 s each on 16 vCPUs (AMD EPYC, Intel Xeon)."]}